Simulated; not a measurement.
{"formula": "AuSbSe", "space_group": "Cm", "property": "optical response and colour of a metal", "method": {"name": "r²SCAN+rVV10", "program": "dft", "known_error": "In our tests on 21 metals, its reflectance near 633 nm missed the measured one by 4 percentage points in the median, but by 19 to 28 in copper, TiN and AuAl₂, and in an earlier test by 38 in VN."}, "notes": ["The spectrum is that of independent particles, without local fields or spin–orbit coupling. The free electrons' damping isn't calculated, but taken as 0.1 eV. The transitions between bands are smeared by 0.1 eV, and their lifetimes, which would smooth peaks and dips, are left out.", "A reflectance is a flat surface's at normal incidence, and the colour is that of its mirror reflection in daylight. They and ε are means over polarisations. The film is free-standing and has that mean ε, and the sunlight is AM1.5G. The sphere is far smaller than the wavelength, and a value for a range is a mean over photon energy.", "r²SCAN+rVV10 puts the filled d bands of Au too high, so any transitions from them begin too low, in a true metal by some tenths of an eV.", "The lowest plasmon is taken as the first energy at which ε₁ rises through zero with an ε₂ under 2, or under 5 if that zero is sharp. The strongest peak of energy loss can lie far higher. Over 8 eV ε₁ often grazes zero, so the plasmon can be many eV wide, and another zero could have counted. Its energy hasn't been tested against measurement."], "caution": "The crystal's structure or ground state is in some doubt; see the notes after the results.", "structure": {"cell": {"a": 7.718, "b": 3.954, "c": 4.793, "beta": 91.77}, "sites": [["Au", "2a", 0, 0, 0], ["Sb", "2a", 0.3626, 0, 0.3007], ["Se", "2a", 0.6118, 0, 0.6946]], "relaxed_in": "r²SCAN+rVV10", "starting_structure": "a calculated one from the Alexandria database"}, "values": {"unscreened_plasma_energy_of_free_electrons_eV": 3.42, "least_unscreened_plasma_energy_over_polarisations_eV": 2.69, "polarisation_of_plasmon_and_onset": "in the direction in which the crystal conducts best", "lowest_plasmon_eV": 11.26, "interband_onset_eV": null, "reflectance_percent": {"450 nm": 56, "550 nm": 59, "633 nm": 58, "650 nm": 57}, "permittivity_at_633_nm": {"ε1": 2.5, "ε2": 24}, "interband_ε2": {"0.5 eV": 9.5, "0.75 eV": 15, "1 eV": 22, "1.25 eV": 28, "1.5 eV": 29, "2 eV": 23, "3 eV": 17, "5 eV": 6.9}, "colour_CIELAB": {"L*": 81, "a*": -1, "b*": 2, "C*": 2}, "sunlight_absorbed_by_an_opaque_piece_percent": 45, "daylight_through_a_10_nm_film_percent": 20, "width_of_hyperbolic_range_eV": 0.0, "absorption_of_a_small_sphere_in_water_um2_per_um3": {"400 to 700 nm": 12, "700 to 1350 nm": 3.1}, "mean_interband_ε2_from_800_to_2500_nm": 21}, "ground_state": {"method": "r²SCAN+rVV10", "program": "dft", "energy_above_hull_meV_per_atom": 38, "magnetic_order": "none"}, "notes_on_the_results": {"notes": ["The free electrons' plasma energy is 3.42 eV (3.8 along b, 3.6 at 17° from c and 2.7 at 19° from a). The plasmon is given for light polarised in the direction in which the crystal conducts best. That polarisation's ε₁ first rises through zero at 0.55 eV, but with an ε₂ of 26 that is too damped to count as a plasmon. The lowest zero that is sharp, or has little loss, is the plasmon at 11.26 eV.", "Up to 8 eV, the mean ε₂ of the transitions between bands has a local peak of 29 at 1.4 eV. For light polarised in the direction in which the crystal conducts best, the ε₂ of the transitions between bands is already over 1 at 0.3 eV, the lowest energy that is looked at, so no onset is given. A clear window, in which it stays under 1 just above the plasmon, is looked for only where the plasmon lies under 5 eV.", "At 633 nm, by axis, ε is −10 + 33i along b, −3.6 + 30i at 31° from c and 21 + 10i at 33° from a. Depending on the polarisation, the reflectance runs from 44 to 67%, a contrast of 23 points.", "The absorption of a small sphere of it in water has no strong, clear peak between 0.5 and 5 eV, but rises to 71 μm² per μm³ by 5 eV. The sphere's plasmon needs ε₁ near −3.5 and a small ε₂.", "From 1.78 eV to 2.93 eV, ε₁ is negative for one polarisation and positive for another, and that is the widest of several such stretches. But to count as hyperbolic it has to be larger in size than ε₂ in both, and no such range is 0.05 eV wide. Within that stretch it comes nearest at 2.28 eV, where ε is −11 + 19i along b and 26 + 28i at 34° from a.", "The remaining notes are on the crystal's structure and ground state.", "Another structure of this formula, one built by analogy with a form of AuSbTe, in space group C2/c, lies 37 meV per atom below the crystal."]}, "run_times": {"this_property": ["r²SCAN+rVV10 single point with independent-particle optics (3 atoms, 864 k-points, 432-point k-mesh for the optics, 48 bands, k·p interpolation between the k-points): 51 s on 4 vCPUs (AMD EPYC)."]}}